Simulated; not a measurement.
{"formula": "Pr2Al3Ge4", "space_group": "Cmce", "property": "Bader charges", "method": {"name": "r²SCAN, with Bader's analysis of the density", "program": "our DFT code", "known_error": "In our tests on ten compounds of lanthanides with 4f in the core, our DFT code's charge on the lanthanide was 0.03 to 0.08 e higher than VASP's, and no other element's differed by more."}, "notes": ["Sites are numbered by element in the order of the structure's list, and are given only where an element's atoms differ by 0.05 e or more.", "A Bader charge is not an oxidation state: in a salt it's usually smaller, and in an alloy it also counts how the atoms share the space.", "Our own script averages the atoms' charges, and gives any maximum of the density on a bond between two like atoms of a non-metal or metalloid to those atoms.", "Electrons between the atoms, as in an electride, count as an atom's unless the density has a maximum there.", "The remaining notes are on the crystal's structure and ground state.", "Pr is calculated as trivalent, with its 4f electrons held in the core, so their moment and levels are left out. Its PAW file is pslibrary's, regenerated with an added f projector that was set by agreement with VASP."], "values": {"mean_charges_e": {"Pr": 1.44, "Al": 1.35, "Ge": -1.74}, "charges_of_unlike_sites_e": {"Al1": 1.49, "Al2": 1.28, "Ge1": -1.66, "Ge2": -1.81}, "mean_basin_volumes_Å3": {"Pr": 20.7, "Al": 10.5, "Ge": 27.7}}, "structure": {"cell": {"a": 6.135, "b": 15.029, "c": 7.98}, "sites": [["Pr", "8f", 0, 0.114, 0.4176], ["Al", "4a", 0, 0, 0], ["Al", "8e", 0.25, 0.2844, 0.25], ["Ge", "8e", 0.25, 0.4521, 0.25], ["Ge", "8f", 0, 0.1874, 0.0532]], "relaxed_in": "r²SCAN", "starting_structure": "a calculated one from the Materials Project"}, "ground_state": {"method": "r²SCAN", "program": "our DFT code", "energy_above_hull_meV_per_atom": 58, "magnetic_order_without_4f_moments": "none"}, "run_times": {"this_property": ["Our DFT code, r²SCAN single point with Bader charges (18 atoms, 300 k-points): 35 s on 16 vCPUs (AMD EPYC)."]}}